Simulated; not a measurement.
{"formula": "NaTlAc2Te4", "space_group": "P2/m", "property": "lattice thermal conductivity", "of": {"temperature_K": 600}, "method": {"name": "the phonons' Boltzmann equation with three-phonon, four-phonon and isotope scattering, and wave-like tunnelling between branches, on forces from r²SCAN+rVV10", "program": "The DFT code, phono3py 4.13 and FourPhonon 1.3, with our own scripts for the force constants", "known_error": "In our tests near 300 K, some in PBEsol, crystals that were too anharmonic for this method or had imaginary modes came out at 0.3 to 4 times the measured value."}, "notes": ["The crystal is taken as perfectly ordered, and any mixing of its elements on one kind of site, as in a solid solution, would usually lower the conductivity, and greatly if their masses differ widely.", "An element's sites are numbered in the order in which the structure lists them.", "Ac is taken as one isotope, and the defects that radioactive decay leaves in a real crystal, which lower its conductivity, are left out.", "Wavevectors q are in the reciprocal axes of the conventional cell.", "The vibrations are calculated without spin–orbit coupling, which can shift them with such heavy atoms.", "The remaining notes are on the crystal's structure and ground state.", "The gap in r²SCAN+rVV10 is typically 20 to 30% too narrow, by our tests."], "caution": "Some of these results are doubtful; see the notes after them.", "values": {"conductivity_W_per_m_K": null}, "structure": {"cell": {"a": 8.284, "b": 4.775, "c": 8.227, "beta": 109.61}, "sites": [["Na", "1a", 0, 0, 0], ["Tl", "1e", 0.5, 0.5, 0], ["Ac", "1f", 0, 0.5, 0.5], ["Ac", "1g", 0.5, 0, 0.5], ["Te", "2m", 0.2438, 0, 0.7395], ["Te", "2n", 0.2492, 0.5, 0.257]], "relaxed_in": "r²SCAN+rVV10", "starting_structure": "a calculated one from the Alexandria database"}, "ground_state": {"method": "r²SCAN+rVV10", "program": "dft", "energy_above_hull_meV_per_atom": 21, "magnetic_order": "none"}, "notes_on_the_results": {"notes": ["The conductivity isn't settled, since in displacements as large as thermal motion's at 600 K the cubic forces are 31.5% of the harmonic ones, and we trust force constants of the lattice at rest only up to 30%. The fitted force constants give no imaginary phonon.", "Its phonons' widths are on average 13.3% of their frequencies, where we trust this perturbation theory only up to 8%. Without four-phonon scattering, whose calculated rates are unsure once they are so high, the mean width would be 4.3%. The solution itself came to 0.49 W/(m K), as a mean over directions. That and the figures below may be far off, and count as no values. In our tests, crystals that were too anharmonic mostly came out at 0.4 to 0.9 times their measured conductivities, but CuI at 4 times. The force constants were fitted to the forces in 178 randomly displaced supercells, with Born charges found by perturbation theory with r²SCAN.", "By direction, the solution came to 0.51 W/(m K) along a, 0.60 along b and 0.39 along c, and its principal values are 0.37, 0.51 and 0.60. The lowest lies 2° from the normal to a and b.", "The heat capacity is 1.08 MJ/(m³ K). In displacements as large as classical thermal motion's, the cubic forces are 32% of the harmonic ones. The strongest bonds set that figure, which says little of a loosely held atom. Over all the modes, most of which carry little heat, the phonons' widths are on average 13.3% of their frequencies, and would be 4.3% without four-phonon scattering. Four-phonon collisions make 22% of the scattering of those that carry the heat.", "Half of the heat is carried by phonons below 26 cm⁻¹, and nine tenths below 54, in a spectrum that reaches 148. Half is carried by free paths of over 7.2 nm, in modes that hold 2.0% of the heat capacity. Half is carried by phonons that are faster than 1.2 km/s, and half by those that live longer than 5.5 ps. These medians follow whichever modes still carry the heat, so more scattering can raise them.", "By frequency, in steps of 10 cm⁻¹ from zero, the shares of the heat are 12, 22, 25, 21, 8, 4, 2, 0 and 1%, with 4% above 90. By branch, counted from the lowest at each wavevector, the first 6 carry 29, 26, 21, 7, 3 and 2%, and the other 18 together 11%.", "These are the 8 modes with the largest shares of the heat on this mesh of 1,377 wavevectors, each with its number of equivalent wavevectors, its frequency, speed and lifetime, and their joint share: branch 2 at q = (1/9, 0, −1/9), ×2, 7 cm⁻¹, 1.3 km/s, 160 ps, 2.8%; branch 1 at q = (0, 1/17, 1/9), ×4, 8 cm⁻¹, 1.3 km/s, 98 ps, 2.8%; branch 3 at q = (1/9, 0, 0), ×2, 13 cm⁻¹, 2.8 km/s, 27 ps, 2.1%; branch 1 at q = (0, 1/17, 0), ×2, 5 cm⁻¹, 1.3 km/s, 120 ps, 1.8%; branch 1 at q = (1/9, 1/17, 0), ×4, 8 cm⁻¹, 1.3 km/s, 49 ps, 1.4%; branch 3 at q = (0, 1/17, 0), ×2, 12 cm⁻¹, 2.9 km/s, 16 ps, 1.1%; branch 3 at q = (0, 0, 1/9), ×2, 11 cm⁻¹, 2.3 km/s, 20 ps, 1.1%; branch 1 at q = (1/9, 0, −1/9), ×2, 7 cm⁻¹, 1.2 km/s, 72 ps, 1.1%. The modes nearest Γ also stand for the longer waves that the mesh misses, so their shares, and those of the lowest frequencies, depend on the mesh. The four-phonon rates are sampled at random, so the lifetime and share of a mode that is scattered mostly that way can be far off.", "It would be 27% higher without four-phonon scattering, the same with one isotope of each element, and the same by relaxation times, which treat every collision as resisting the flow. Tunnelling between modes gives 24% of it, or 0.12 W/(m K), which is left out of the shares of the heat above. Our own correction for the longest sound waves, which phono3py's mesh samples poorly, gives 7% of the conductivity. In grains of 100 nm, whose walls scatter every phonon, it is 0.44 W/(m K), or 90% as much. That includes 0.12 W/(m K) of tunnelling, which was calculated again with the walls' scattering added to the modes' widths. Of the heat in those grains, tunnelling aside, half is carried below 29 cm⁻¹ and nine tenths below 57, and the lowest three branches carry 73%. With tunnelling, the conductivity within such a grain is 0.45 W/(m K) along a, 0.53 along b and 0.34 along c. Tunnelling isn't calculated again for the mean values without four-phonon scattering and with one isotope of each element, but is held at 0.12 W/(m K).", "By the fitted force constants, the lowest optical mode at Γ is 31 cm⁻¹, with 45% of its kinetic energy on Ac (28% on Ac2 and 17% on Ac1), 37% on Te (26% on Te2 and 12% on Te1) and 16% on Tl; and the lowest mode of the waves that double the cell, at q = (1/2, 0, 1/2), is 20 cm⁻¹, with 38% of its kinetic energy on Tl, 32% on Te (26% on Te1) and 31% on Ac (31% on Ac1). Under 40 cm⁻¹ the fit can be off by tens of cm⁻¹, and can hide a weak instability. A mode can be low because its atoms are heavy, so these shares needn't show which atom is held most loosely.", "At 600 K its phonons are strongly damped. Heat then also shifts their frequencies, which is left out, and can change the value by a third or more.", "A separate calculation of its harmonic spectrum, by frozen waves, found no imaginary mode at its own wavevectors."]}, "run_times": {"this_property": ["Drawing of randomly displaced supercells: 1 s on 4 vCPUs (Intel Xeon).", "r²SCAN+rVV10 single point, 136 runs: from 27 s (32 atoms, 4 k-points) to 2.8 min (40 atoms, 8 k-points) on 16 vCPUs, summing to 3.1 h.", "r²SCAN+rVV10 single point, 46 runs (24 atoms): from 2.1 min to 5.2 min (both of those: 2×2×2 k-mesh) on 4 vCPUs (Intel Xeon), summing to 2.6 h.", "r²SCAN DFPT permittivity and Born charges with their ground state (8 atoms, 54 k-points, 432-point k-mesh for the field's response in a reduced basis): 8.3 min on 16 vCPUs (Intel Xeon).", "phono3py and FourPhonon, phonon Boltzmann transport with three-phonon scattering and randomly sampled four-phonon processes, after a fit of force constants to given forces (8 atoms, 1,377 three-phonon q-points): 5.4 min on 16 vCPUs (AMD EPYC).", "Together these used 64 vCPU-hours."]}}